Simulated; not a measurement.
{"formula": "Zr", "space_group": "P6_3/mmc", "property": "sound speeds, the Debye temperature, and rough estimates of the thermal conductivity", "method": {"name": "Christoffel's equation for sound, starting from the crystal as relaxed in r²SCAN", "program": "dft", "run_in": "r²SCAN", "by_quantity": ["Debye temperature, longitudinal speed of sound, transverse speed of sound: r²SCAN, from the elastic constants"], "in_general": "The elastic constants, from strained cells in the ground state's own method, give the speeds and the Debye temperature. Cahill's model gives the conductivity of a glass, and Slack's formula a rough one for the crystal, with no scattering calculated and the anharmonicity guessed from Poisson's ratio. In our test on 51 measured crystals, with r²SCAN's elastic constants, Slack's was typically off by a factor of 2.6, either way. The ground state's own program gives the stresses. Our own scripts fit the elastic constants to them, and apply the published formulas."}, "structure": {"cell": {"a": 3.246, "c": 5.153}, "sites": [["Zr", "2c", "1/3", "2/3", 0.25]], "relaxed_in": "r²SCAN", "starting_structure": "a measured one from the Crystallography Open Database"}, "values": {"longitudinal_sound_speed_of_a_polycrystal_in_km/s": 4.83, "shear_sound_speed_of_a_polycrystal_in_km/s": 2.53, "Debye_mean_of_the_sound_speeds_in_km/s": 2.82, "highest_sound_speed_in_any_direction_in_km/s": 5.12, "lowest_sound_speed_in_any_direction_in_km/s": 2.29, "acoustic_impedance_of_a_polycrystal_in_MRayl": 31.1, "Debye_temperature_from_the_elastic_constants_in_K": 293, "least_lattice_thermal_conductivity_at_300_K_by_Cahill's_model_in_W/(m_K)": 0.62, "lattice_thermal_conductivity_at_300_K_by_Slack's_formula_in_W/(m_K)": null}, "notes_on_the_results": {"notes": ["Sound, from the elastic constants by the DFT code's r²SCAN: in a polycrystal 4.83 km/s lengthwise and 2.53 in shear, from a bulk modulus of 95.3 GPa, a shear modulus of 41.1 GPa and a density of 6.45 g/cm³. Its acoustic impedance is 31.1 MRayl.", "The three waves' speeds in km/s are 4.89, 2.65 and 2.29 along a; 5.12, 2.29 and 2.29 along c. Over all directions they range from 2.29 to 5.12.", "Debye temperature: 293 K, from a mean speed of 2.82 km/s, which is over the single crystal's directions and weights the slowest waves most.", "Cahill's model gives 0.62 W/(m K) at 300 K for the conductivity that its lattice would have as a glass, which is roughly the least that it could have.", "In r²SCAN it is a metal, whose electrons carry and scatter heat, so Slack's estimate is left out."]}, "run_times": {"this_calculation": ["r²SCAN relaxation in a fixed cell for the elastic constants, 4 runs (2 atoms, 10,000 k-points): from 3 s (1 step) to 44 s (3 steps) on 16 vCPUs (AMD EPYC), summing to 76 s."]}}